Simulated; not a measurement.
{"formula": "La3NbO7", "space_group": "Cmcm", "property": "core-level binding energy in X-ray photoemission", "of": {"line": "O 1s"}, "method": {"name": "HSE06 without the valence electrons' spin–orbit coupling, with a core electron taken out of one atom in a supercell of 88 atoms, and the valence electrons relaxed (ΔSCF)", "program": "dft", "known_error": "In our tests without moments, this calculation in HSE06 missed 25 measured lines of B to Ti by 0.45 eV on average, mostly on the low side."}, "notes": ["The hole leaves the supercell charged. The DFT code adds 0.40 eV for its periodic images, with the electrons' permittivity of 4.6 to 4.7 that it gives in r²SCAN.", "Counted from the valence band's top, an energy tells as much of that top as of the atom's charge, and a spectrum that is counted from the Fermi level would lie higher.", "The sites of O are numbered as the structure lists them, and a value without a site is the mean over its atoms.", "The energies are the calculation's own, with no measured line to set their scale. In the supercell, the DFT code's search for a lower state of the electrons was off. Satellites, vibrations and surfaces are left out.", "The remaining notes are on the crystal's structure and ground state.", "A measured crystal that otherwise matches it is reported with a distortion to a lower symmetry, which the calculated one lacks.", "In a wide-gap oxide of Ti, V, Nb, Ta, Mo or W, the gap in r²SCAN is typically 0 to 15% below the measured edge of absorption, by our tests."], "structure": {"cell": {"a": 11.195, "b": 7.56, "c": 7.785}, "sites": [["La", "4a", 0, 0, 0], ["La", "8g", 0.2258, 0.3004, 0.25], ["Nb", "4b", 0, 0.5, 0], ["O", "4c", 0, 0.4352, 0.25], ["O", "8g", 0.13, 0.0254, 0.25], ["O", "16h", 0.1244, 0.3148, 0.5339]], "relaxed_in": "r²SCAN", "starting_structure": "a calculated one from the Materials Project"}, "values": {"binding_energy_from_the_valence_band_top_eV": 526.18, "binding_energy_from_the_valence_band_top_by_site_eV": {"O1": 526.87, "O2": 525.88, "O3": 526.16}, "counted_from": "the valence band's top"}, "ground_state": {"method": "r²SCAN", "program": "dft", "energy_above_hull_meV_per_atom": 0, "magnetic_order": "none"}, "notes_on_the_results": {"notes": ["The same calculation in plain r²SCAN gives a mean of 527.52 eV. Part of that difference is the core's own, and alike in all of the element's crystals."]}, "run_times": {"this_property": ["HSE06 single point (22 atoms, 16 k-points): 16 s on 16 vCPUs (AMD EPYC).", "r²SCAN DFPT permittivity and Born charges with their ground state (22 atoms, 36 k-points, 36-point k-mesh for the density and further k-points of its own for the field's response): 26 s on 16 vCPUs (AMD EPYC).", "pydefect, image-charge correction: 2 s on 4 vCPUs (AMD EPYC).", "HSE06 ΔSCF core-level binding energy from a ground state and a spin-polarised core-hole run, 3 runs (88 atoms, 4 k-points): 31 to 48 min each on 32 vCPUs, summing to 2.0 h.", "r²SCAN single point (22 atoms, 16 k-points): 7 s on 4 vCPUs (AMD EPYC).", "r²SCAN ΔSCF core-level binding energy from a ground state and a spin-polarised core-hole run, 3 runs (88 atoms, 4 k-points): 83 s to 1.7 min each on 16 vCPUs (AMD EPYC), summing to 4.6 min.", "Together these used 64 vCPU-hours."]}}